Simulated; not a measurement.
{"fragment": "BH3", "formula": "BH3", "face": "Ru(10-11)", "about": "Part of a network of reactions for the thermal atomic layer deposition of Ru on itself. The slab was cut from the crystal at rev-vdW-DF2's lattice (a = 2.711, c = 4.276 Å), and is 6.5 Å thick, with its lowest 50% of atoms held. In rev-vdW-DF2 its surface energy is 10% above that of the lowest face that was tried, (0001). In rev-vdW-DF2's tests of this slab with Cl, CO and an adatom, a finer k-mesh than the energies' moved an energy of adsorption by up to 0.02 eV (1.0%), a wider cell (where the site was the same) by 0.008 eV (0.4%), and more held layers by 0.09 eV (4.8%), where the percentages are of those energies' mean size.", "method": "Plane-wave PAW DFT. rev-vdW-DF2 made the structures and vibrations, from starts that learned potentials proposed, and r²SCAN+rVV10, optB88-vdW and RPBE are single points on those structures. optB88-vdW is close kin to rev-vdW-DF2, so their agreement shows little, and RPBE has no dispersion, so it binds large fragments too weakly. A star marks what is adsorbed. Each fragment is alone in its cell on a clean face, where a film that grows is crowded and rough. Energies are electronic, with no zero-point energy unless they say so. The slab is Ru56, with its lowest 28 atoms held, in a cell of 0.93 nm² by 22.5 Å, with a dipole correction. Its k-mesh is 2×2 shifted for structures and 3×3 for energies, which are extrapolated from a Gaussian smearing of 0.2 eV. Each energy had a search for lower electronic states. rev-vdW-DF2's also tested for a magnet, and the other methods have spin only where it found one. Free molecules and solids were relaxed in rev-vdW-DF2 too, in cells and meshes of their own, and each method has one cutoff for them and the slab. Atoms count as bonded within 1.22 times the sum of their covalent radii plus 0.1 Å, and hollows of different stacking aren't told apart. Wavenumbers are with the slab held still, so by the reduced mass the stretch of a bond to one of its atoms is too low, by up to about half where that atom is much the lighter.", "search": "The learned potential PET-MAD relaxed 32 starts, which were made by docking it at random sites. It then tried 16 changes to the lowest. Another learned potential relaxed 96 more starts. DFT relaxed 4 of the proposed structures.", "known_errors": ["Against 9 binding energies of H, O and small molecules on Ru, Rh and Ir, derived from measurements, the mean absolute error was 0.33 eV (29% of the mean size) in rev-vdW-DF2, 0.49 (43%) in r²SCAN+rVV10, 0.33 (29%) in optB88-vdW and 0.29 (25%) in RPBE. In rev-vdW-DF2, all of them were too strong. RPBE's error is mostly that of NH₃ and two alkanes, which it binds too weakly or not at all. In rev-vdW-DF2, 7 differences between them of over 0.2 eV (0.61 on average) were 25% off, and 100% had the right sign. So rev-vdW-DF2 missed our pass mark (0.2 eV and 25%, with differences under 50% off and 85% right in sign). Trends between faces are barely tested. No measured case had a halogen, a precursor or a large ligand, or was on Mo or a compound.", "A random 75 early fragments were searched again, about three times as hard and from another seed. In rev-vdW-DF2 that found a state over 0.1 eV lower (3% of a mean formation energy) in 6 of them, by at most 0.8 eV. The larger ones among them had had about 50 to 65 starts on PET-MAD, where later ones have 112."], "adsorption_energy_eV": {"reaction": "BH3(g) → BH3*", "rev-vdW-DF2": -3.01, "r²SCAN+rVV10": -3.31, "optB88-vdW": -2.79, "RPBE": -2.42, "range": "0.89 eV, 31% of their mean size (0.52 eV without RPBE)", "signs": "agree"}, "desorption": {"about": "Whole, by detailed balance with an ideal gas, assuming that every collision sticks with no barrier, on 15 sites a nm². It may react sooner. The adsorbate's atoms vibrate harmonically on a rigid slab, with imaginary modes and those under 50 cm⁻¹ raised to that, which understates the entropy of what is loosely bound.", "°C": [200, 300, 400], "rev-vdW-DF2_zero_point_change_on_adsorbing_eV": 0.03, "free_energy_of_adsorption_at_10_Pa_eV": {"rev-vdW-DF2": [-1.84, -1.59, -1.34], "r²SCAN+rVV10": [-2.13, -1.89, -1.64], "optB88-vdW": [-1.62, -1.37, -1.12], "RPBE": [-1.25, -1.0, -0.75]}, "log10_rate_constant_per_s": {"rev-vdW-DF2": [-15.3, -9.7, -5.8], "r²SCAN+rVV10": [-18.4, -12.3, -8.0], "optB88-vdW": [-12.9, -7.8, -4.2], "RPBE": [-9.0, -4.5, -1.4], "range": [9.4, 7.8, 6.6], "range_without_RPBE": [5.5, 4.5, 3.8]}}, "in_rev-vdW-DF2": {"bonded": "B to 3 Ru; H to 1 Ru (×3)", "bonds_to_the_slab_Å": {"B1–Ru(s)": [2.17, 2.17, 2.17], "H2–Ru(s)": [1.91], "H3–Ru(s)": [1.91], "H4–Ru(s)": [1.85]}, "own_bonds_Å": {"B1–H2": 1.28, "B1–H3": 1.28, "B1–H4": 1.31}, "bader_charge_e": -0.29, "bader_charges_e": {"B1": 1.03, "H2": -0.45, "H3": -0.45, "H4": -0.42}, "work_function_eV": {"clean": 5.2, "with_it": 5.09}, "d_band_centre_of_the_bonded_atoms_when_clean_eV": -1.38, "largest_move_of_a_slab_atom_Å": 0.09, "wavenumbers_cm-1": "335 358 485 503 632 681 888 937 1173 1811 1957 2003", "poses_and_their_eV_above_it_on_the_structures_mesh": [["B to 3 Ru; H to 1 Ru (×3)", 0.0], ["B to 4 Ru; H to 1 Ru (×2)", 0.09], ["B to 4 Ru; H to 1 Ru (×3)", 0.13], ["B to 3 Ru; H to 1 Ru (×3)", 0.2]], "structure_Å": "B1 0.00 0.00 1.46; H2 0.54 1.08 1.91; H3 0.54 -1.08 1.91; H4 -1.30 0.00 1.63; Ru(s) -1.38 0.00 -0.22; Ru(s) 0.88 1.40 0.06; Ru(s) 0.88 -1.40 0.06"}, "run_times": ["a search for a fragment's poses with the learned potential PET-MAD (60 atoms): 140 s on 16 vCPUs (AMD EPYC).", "relaxations with a learned potential, and not DFT (60 atoms): 8 s on one shared H100.", "rev-vdW-DF2 relaxation of a slab, 5 runs (56 to 60 atoms): 27 to 177 s each on 16 vCPUs (AMD EPYC, Intel Xeon).", "rev-vdW-DF2 single point on a slab, with a search for lower electronic states, 4 runs (56 to 60 atoms): 19 to 663 s each on 16 vCPUs (AMD EPYC, Intel Xeon).", "r²SCAN+rVV10 single point on a slab, with a search for lower electronic states, 2 runs (56 to 60 atoms): 116 to 134 s each on 16 vCPUs (AMD EPYC).", "optB88-vdW single point on a slab, with a search for lower electronic states, 2 runs (56 to 60 atoms): 45 to 124 s each on 16 vCPUs (AMD EPYC, Intel Xeon).", "RPBE single point on a slab, with a search for lower electronic states, 2 runs (56 to 60 atoms): 30 to 65 s each on 16 vCPUs (AMD EPYC, Intel Xeon).", "rev-vdW-DF2 force constants of an adsorbate by finite differences in the DFT code (60 atoms): 226 s on 16 vCPUs (AMD EPYC)."]}